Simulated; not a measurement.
{"formula": "BaTc2O8", "space_group": "C2/m", "property": "spin–orbit splittings at the band edges", "method": {"name": "r²SCAN with spin–orbit coupling", "program": "dft", "known_error": "In our tests on 11 semiconductors with no atom heavier than tellurium, r²SCAN's split-off energies were typically 5% under the measured ones (in Carrier and Wei, arXiv:cond-mat/0403409), while its gaps are usually too narrow, and its spin splittings have had only one test against measurement (Sakano et al., arXiv:1205.3005)."}, "notes": ["The bands, and so the gap, were made self-consistent with spin–orbit coupling, with no atom moved.", "The crystal has an inversion, which with time reversal keeps every level twofold, so no band's spins are split.", "Coordinates of k are in the reciprocal axes of the conventional cell.", "The remaining notes are on the crystal's structure and ground state.", "The gap in r²SCAN is typically 20 to 30% too narrow, by our tests."], "values": {"r²SCAN_gap_without_the_coupling_eV": 3.55, "r²SCAN_gap_with_the_coupling_eV": 3.55, "valence_top_at": "near k = (0.5, 0.33, −0.58)", "conduction_bottom_at": "zone-boundary point k = (0.5, 0.5, 0)", "valence_spin_splitting_meV": 0, "valence_spin_splitting_coefficient_α_eV_Å": 0, "conduction_spin_splitting_meV": 0, "conduction_spin_splitting_coefficient_α_eV_Å": 0}, "structure": {"cell": {"a": 7.412, "b": 7.699, "c": 7.329, "beta": 120.27}, "sites": [["Ba", "2a", 0, 0, 0], ["Tc", "4i", 0.383, 0, 0.6937], ["O", "4i", 0.1833, 0, 0.7443], ["O", "4i", 0.2814, 0, 0.4248], ["O", "8j", 0.0351, 0.3198, 0.81]], "relaxed_in": "r²SCAN", "starting_structure": "a calculated one from the Alexandria database"}, "ground_state": {"method": "r²SCAN", "program": "dft", "energy_above_hull_meV_per_atom": 0, "magnetic_order": "none"}, "notes_on_the_results": {"notes": ["Without the coupling, neither edge is a threefold level that lies clear of the other bands, so no split-off energy is given."]}, "run_times": {"this_property": ["r²SCAN+SOC single point with band energies (11 atoms, 54 k-points, with a search for the band edges over many further k-points): 13 s on 16 vCPUs (Intel Xeon)."]}}